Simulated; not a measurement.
{"title": "Oxidant's insertion, on α-cristobalite SiO₂(101) with 4.9 single silanols per nm²: first SiH₂I₂ binds at O–H and loses I as HI; and in this step O₃ enters the grafted atom's bond to H", "sort": "oxidant's insertion", "process": "Steps of this sort occur in a co-reactant's half-cycle of atomic layer deposition. These molecules and this surface are one of many combinations that were calculated for comparison, and need not be a working process.", "equation": "O–SiH₂I* + O₃ → O–SiHI(OOOH)*", "notation": "A star marks what is bound to the surface. The atoms before a grafted atom count the surface's hydrogens that its ligands have taken, and it may be bonded to more.", "surface": "α-cristobalite SiO₂(101) with 4.9 single silanols per nm², carrying the product of O–H* + SiH₂I₂ → O–SiH₂I* + HI. Its Si atom is bonded to one O of the face's own", "molecules": ["SiH₂I₂, diiodosilane", "O₃, ozone"], "method": {"slab": "The slab was cut from the bulk crystal, with two sheets of tetrahedra. Its lowest layers are held at the bulk's places, and their cut bonds are capped with H. Its top was annealed with the learned potential PET-MAD-S 1.6, and r²SCAN+rVV10 then chose among several forms. The cell has r²SCAN+rVV10's own lattice constants. For this record DFT relaxed all but the 40 held atoms of the slab's 115 (Si₃₃H₁₇O₆₄I), in a periodic cell of 12.86 by 12.86 Å at 99° (1.63 nm²) that is 25 Å high.", "dft": "Plane-wave PAW DFT in our DFT code, with a cutoff of 540 eV (around which the plane waves fade out), the Γ point alone, Gaussian smearing of 0.01 eV and a dipole correction. Each gas is one molecule in a box, at the same cutoff. Structures were converged on r²SCAN+rVV10's own forces, to 0.03 eV/Å unless a doubt says otherwise, by our optimiser, in which a learned potential only chooses the next point. Each energy is then a single point with a search for lower electronic states, magnetic ones included. The values in HSE06-D3(BJ), rev-vdW-DF2, RPBE and ωB97M-V are such single points on r²SCAN+rVV10's structures, and not those methods' own minima or saddles. RPBE has no dispersion term, so can put a state that dispersion binds, as it does a large adsorbed molecule, far too high.", "search": "Paths were searched with the potential PET-MAD (PET-MAD-S 1.6, learned from r²SCAN without spin), with D3(BJ) added. From 2 choices of reacting atoms it relaxed 160 poses with the bonds half made, tried to climb from 32 of them to saddles, and drove the bonds from 52 other starts, and found 0 paths. A second learned potential made 151 further searches for saddles and relaxed 200 poses of the adsorbed gas. The path that is given began as the second potential's proposal. 3 of the lowest paths were then tried in DFT. The record gives one that runs downhill from the gas if there is one, and otherwise the lowest, preferring those without side reactions. Each saddle has a negative curvature in DFT, and was followed down on both sides. A lower path, or another reaction altogether, may exist. Any barrier between the gas and the path's start wasn't searched for in DFT.", "clusters": "A value “on a cluster” is the slab's in ωB97M-V, plus the named method's less ωB97M-V's on H3IO4Si, which is cut from each structure around the reacting atoms, with H on its 1 cut bonds. A gas is its own cluster. Those runs are our DFT code's, all-electron and scalar-relativistic, with the functionals in x2c-TZVPPall with added diffuse functions, and with no counterpoise correction. CCSD(T) is on restricted Hartree–Fock orbitals, with a frozen core and frozen natural orbitals, in x2c-TZVPPall, and MP2 adds the step to x2c-QZVPPall with diffuse functions, without extrapolating. Whatever the cluster leaves out, such as most of a molecule's binding by dispersion, stays the hybrid's.", "zero_point_terms": "They are harmonic, from the vibrations of 8 atoms at and around the reacting bonds, with all the others held. Each is for r²SCAN+rVV10's own states, and needn't suit a method whose value is between others."}, "known_errors": ["This sort of step hasn't been checked against measurements. Where 17 of our saddles' energies from the gas were set against experiments, mostly for small molecules on silicon and metals, r²SCAN+rVV10 was off by 0.38 eV on average (70% of their mean size), and too low in 16. On the same structures the error was 0.30 eV (55%) in rev-vdW-DF2, 0.28 eV (51%) in RPBE.", "In 97 random steps of this kind, searched with one potential, a second search with twice the tries found a path more than 0.1 eV lower, or one with no barrier, in 16, where barriers averaged 0.9 eV. Three slower ones hadn't ended, and neither search can find a mechanism that wasn't among its routes.", "On our structures, mostly of non-metals, VASP's single points repeated 133 of r²SCAN+rVV10's barriers to 0.008 eV on average (1% of their mean size), and 159 reaction energies to 0.012 eV (1%). A finer k-mesh moved such values by under 0.01 eV on average (under 1%), and by 0.17 eV at most.", "Energies are electronic ones, extrapolated to no smearing, with no zero-point, thermal or entropy terms and no spin–orbit coupling. They hold for this slab and coverage, and the slab's size wasn't varied for this case."], "doubts": ["Ozone is partly a diradical, which one determinant describes poorly, so its barriers are less sure than the others'."], "reacting_bonds": {"site_and_mechanism": "with an end oxygen going to each atom", "bonds_to_form": ["Si112–O116", "H113–O118"], "bonds_to_break": ["Si112–H113"]}, "outcome": "One saddle was found on the path.", "values": [{"quantity": "barrier", "definition": "The energy of the saddle less that of the adsorbed complex. The path itself starts 0.15 eV above the latter, and no barrier between those two was calculated.", "eV": {"r²SCAN+rVV10": 0.3, "CCSD(T) on a cluster": null, "HSE06-D3(BJ)": 0.27, "rev-vdW-DF2": 0.34, "RPBE": 0.26, "ωB97M-V": 0.43}, "agreement": "The slab's 4 methods with dispersion span 0.16 eV, or 53% of r²SCAN+rVV10's value.", "zero_point_term_to_add_eV": {"r²SCAN+rVV10": -0.11}}, {"quantity": "saddle's energy from the gas", "definition": "The energy of the saddle less that of the reactants apart. It's negative where the saddle lies below the gas's level.", "eV": {"r²SCAN+rVV10": -0.11, "CCSD(T) on a cluster": null, "HSE06-D3(BJ)": 0.12, "rev-vdW-DF2": -0.06, "RPBE": 0.32, "ωB97M-V": 0.34}, "agreement": "The slab's 4 methods with dispersion disagree on the sign, and span 0.45 eV, or 409% of r²SCAN+rVV10's value. RPBE, without dispersion, has the opposite sign to r²SCAN+rVV10.", "zero_point_term_to_add_eV": {"r²SCAN+rVV10": -0.06}}, {"quantity": "reverse barrier", "definition": "The energy of the saddle less that of the path's end.", "eV": {"r²SCAN+rVV10": 3.7, "CCSD(T) on a cluster": null, "HSE06-D3(BJ)": 3.91, "rev-vdW-DF2": 3.39, "RPBE": 3.24, "ωB97M-V": 4.37}, "agreement": "The slab's 4 methods with dispersion span 0.98 eV, or 26% of r²SCAN+rVV10's value.", "zero_point_term_to_add_eV": {"r²SCAN+rVV10": -0.25}}, {"quantity": "largest rise", "definition": "Each method's own largest rise from one state to a later one, between the reactants and the products, among the states that it calculated. In r²SCAN+rVV10 it's from the adsorbed complex to the saddle.", "eV": {"r²SCAN+rVV10": 0.3, "CCSD(T) on a cluster": null, "HSE06-D3(BJ)": 0.27, "rev-vdW-DF2": 0.34, "RPBE": 0.32, "ωB97M-V": 0.43}, "agreement": "The slab's 4 methods with dispersion span 0.16 eV, or 53% of r²SCAN+rVV10's value.", "zero_point_term_to_add_eV": {"r²SCAN+rVV10": -0.11}}, {"quantity": "adsorption energy", "definition": "The energy of the adsorbed complex less that of the reactants apart. It's negative where the gas binds, before it reacts. Only places near the reacting sites were searched.", "eV": {"r²SCAN+rVV10": -0.41, "CCSD(T) on a cluster": null, "HSE06-D3(BJ)": -0.16, "rev-vdW-DF2": -0.4, "RPBE": 0.06, "ωB97M-V": -0.08}, "agreement": "The slab's 4 methods with dispersion agree on the sign, and span 0.33 eV, or 80% of r²SCAN+rVV10's value. RPBE, without dispersion, has the opposite sign to r²SCAN+rVV10.", "zero_point_term_to_add_eV": {"r²SCAN+rVV10": 0.04}}, {"quantity": "reaction energy", "definition": "The energy of the path's end less that of the reactants apart. It's negative where the step releases energy. The product is the minimum in which this path ends, and may not be the lowest.", "eV": {"r²SCAN+rVV10": -3.81, "CCSD(T) on a cluster": null, "HSE06-D3(BJ)": -3.79, "rev-vdW-DF2": -3.44, "RPBE": -2.92, "ωB97M-V": -4.02}, "agreement": "The slab's 4 methods with dispersion agree on the sign, and span 0.58 eV, or 15% of r²SCAN+rVV10's value. RPBE, without dispersion, has the same sign as r²SCAN+rVV10.", "zero_point_term_to_add_eV": {"r²SCAN+rVV10": 0.19}}, {"quantity": "reaction energy to the lowest product found", "definition": "The same equation's energy, to the lowest product of a separate search over sites and conformers, which a learned potential proposed and DFT relaxed. No path to that product was calculated. This case's series take this value. Its route or site, before it relaxed: with an end oxygen going to each atom. In it Si112 is bonded to H114, O105, O116 and I115; H113 is bonded to O118; O116 is bonded to O117 and Si112; O118 is bonded to H113 and O117.", "eV": {"r²SCAN+rVV10": -3.99, "HSE06-D3(BJ)": -3.94, "rev-vdW-DF2": -3.61, "RPBE": -2.97, "ωB97M-V": -4.19}, "agreement": "The slab's 4 methods with dispersion agree on the sign, and span 0.58 eV, or 15% of r²SCAN+rVV10's value. RPBE, without dispersion, has the same sign as r²SCAN+rVV10."}], "rate_constants": {"about": "log₁₀ of rates in s⁻¹ over one saddle at one site, by harmonic transition-state theory. Each takes its method's energies, and r²SCAN+rVV10's quantum vibrations of the atoms that the zero-point terms cover, with those under 50 cm⁻¹ raised to that. The spread is that of the methods with dispersion. It isn't the whole error, since tunnelling, other paths, anharmonic motion and the other atoms' entropy are left out. None is given where a barrier is too low for the theory, or from a molecule that the method binds by under 3kT. They haven't been checked against measurements, and aren't rates of growth or etching.", "tables": [{"of": "From the gas over the saddle. It's for a free site and an ideal gas at 1 Torr, and holds while adsorbed molecules mostly desorb again. None is given where they would mostly fill the site.", "rates": [{"celsius": 100, "log10_per_second": {"r²SCAN+rVV10": 3.9, "HSE06-D3(BJ)": 0.8, "rev-vdW-DF2": 3.1, "RPBE": -2.0, "ωB97M-V": -2.3}, "spread_in_decades": 6.2}, {"celsius": 200, "log10_per_second": {"r²SCAN+rVV10": 3.5, "HSE06-D3(BJ)": 1.1, "rev-vdW-DF2": 2.9, "RPBE": -1.1, "ωB97M-V": -1.4}, "spread_in_decades": 4.9}, {"celsius": 300, "log10_per_second": {"r²SCAN+rVV10": 3.3, "HSE06-D3(BJ)": 1.3, "rev-vdW-DF2": 2.8, "RPBE": -0.5, "ωB97M-V": -0.7}, "spread_in_decades": 4.0}, {"celsius": 400, "log10_per_second": {"r²SCAN+rVV10": 3.2, "HSE06-D3(BJ)": 1.5, "rev-vdW-DF2": 2.8, "RPBE": 0.0, "ωB97M-V": -0.2}, "spread_in_decades": 3.4}]}, {"of": "From the adsorbed complex over the saddle. The molecule can desorb instead, so this doesn't rank gases by how readily they react.", "rates": [{"celsius": 100, "log10_per_second": {"r²SCAN+rVV10": 9.9, "HSE06-D3(BJ)": 10.2, "rev-vdW-DF2": 9.2, "RPBE": null, "ωB97M-V": null}}, {"celsius": 200, "log10_per_second": {"r²SCAN+rVV10": 10.5, "HSE06-D3(BJ)": null, "rev-vdW-DF2": 10.0, "RPBE": null, "ωB97M-V": null}}, {"celsius": 300, "log10_per_second": {"r²SCAN+rVV10": 10.9, "HSE06-D3(BJ)": null, "rev-vdW-DF2": 10.4, "RPBE": null, "ωB97M-V": null}}, {"celsius": 400, "log10_per_second": {"r²SCAN+rVV10": 11.1, "HSE06-D3(BJ)": null, "rev-vdW-DF2": 10.8, "RPBE": null, "ωB97M-V": null}}]}, {"of": "Backwards from the path's end over the saddle.", "rates": [{"celsius": 100, "log10_per_second": {"r²SCAN+rVV10": -32.9, "HSE06-D3(BJ)": -35.7, "rev-vdW-DF2": -28.7, "RPBE": -26.7, "ωB97M-V": -41.9}, "spread_in_decades": 13.2}, {"celsius": 200, "log10_per_second": {"r²SCAN+rVV10": -22.9, "HSE06-D3(BJ)": -25.1, "rev-vdW-DF2": -19.6, "RPBE": -18.0, "ωB97M-V": -30.0}, "spread_in_decades": 10.4}, {"celsius": 300, "log10_per_second": {"r²SCAN+rVV10": -16.4, "HSE06-D3(BJ)": -18.2, "rev-vdW-DF2": -13.6, "RPBE": -12.3, "ωB97M-V": -22.2}, "spread_in_decades": 8.6}, {"celsius": 400, "log10_per_second": {"r²SCAN+rVV10": -11.8, "HSE06-D3(BJ)": -13.3, "rev-vdW-DF2": -9.4, "RPBE": -8.3, "ωB97M-V": -16.8}, "spread_in_decades": 7.4}]}]}, "notes": ["CCSD(T) on a cluster gave no energy for the arriving gas, the saddle and the adsorbed complex. A closed shell or a doublet on the cluster can't stand for the slab's spin.", "In rev-vdW-DF2 the atoms' moments differ much from r²SCAN+rVV10's in the saddle."], "states": {"about": "All of these are r²SCAN+rVV10's, unless a key names another method. An atom's number is its place in the cell, and a bonded neighbour is any atom within about 1.3 times the sum of the covalent radii, which at a saddle can be a mere contact. Energies count from the surface before the step, with any arriving gas far away. An imaginary wavenumber is from DFT's curvature along a direction that the optimiser's model gave, so its size is a lower limit. Stiff vibrations are the harmonic ones above 1300 cm⁻¹, of the atoms around the reacting bonds alone. Atoms' moments are Hirshfeld's. A slab's gap and edges are those of the whole thin slab at its k-points, surface states and underside included, so they aren't the material's own. Where a molecule has no bound empty level, its LUMO is a state of its box. The dipole is the whole cell's, and is positive where its positive end is on top.", "in_order": [{"state": "the surface before the step", "is": "a minimum", "lengths_Å": {"Si112–H113": 1.47}, "stiff_vibrations_per_cm": [2265, 2279], "bonded_neighbours_Å": {"Si112": "H113 1.47, H114 1.47, O105 1.61, I115 2.47", "H113": "Si112 1.47"}, "bader_charges_e": {"Si112": 2.86, "H113": -0.68}, "gap_eV": {"r²SCAN+rVV10": 5.67, "HSE06-D3(BJ)": 6.3}, "band_edges_from_the_vacuum_eV": {"r²SCAN+rVV10": {"highest_filled": -7.12, "lowest_empty": -1.45}, "HSE06-D3(BJ)": {"highest_filled": -7.58, "lowest_empty": -1.28}}, "dipole_e_Å": 0.02}, {"state": "the arriving gas", "is": "a molecule of O₃", "bonded_neighbours_Å": {"O116": "O117 1.27", "O118": "O117 1.27"}, "bader_charges_e": {"O116": -0.1, "O118": -0.1}, "moments_muB": {"molecule": 0.0, "O116": 0.34, "O118": -0.34}, "homo_lumo_gap_eV": {"r²SCAN+rVV10": 2.37, "HSE06-D3(BJ)": 4.42}}, {"state": "the adsorbed complex", "is": "a minimum off the path, the lowest that was found with the gas whole, which may lie at another site", "energy_eV": -0.41, "lengths_Å": {"O118–H102": 1.9, "O118–I115": 2.92}, "stiff_vibrations_per_cm": [2273, 2309], "bonded_neighbours_Å": {"H102": "O98 0.97", "I115": "Si112 2.51", "O118": "O117 1.29"}, "bader_charges_e": {"H102": 0.64, "I115": -0.41, "O118": -0.21, "sum over the atoms from the gas": -0.24}, "moments_muB": {"cell": 0.0, "O116": 0.25, "O118": -0.18, "I115": -0.14}, "gap_eV": {"r²SCAN+rVV10": 1.32, "HSE06-D3(BJ)": 2.23}, "dipole_e_Å": 0.16}, {"state": "the path's start", "is": "a minimum", "energy_eV": -0.26, "lengths_Å": {"Si112–O116": 4.41, "H113–O118": 2.18, "Si112–H113": 1.48}}, {"state": "the saddle", "is": "a saddle", "energy_eV": -0.11, "lengths_Å": {"Si112–O116": 3.86, "H113–O118": 1.36, "Si112–H113": 1.64}, "angles_deg": {"H113–Si112–O116": 35, "Si112–H113–O118": 175}, "imaginary_wavenumber_per_cm": 733, "stiff_vibrations_per_cm": [2240], "bonded_neighbours_Å": {"Si112": "H114 1.48, H113 1.64, O105 1.59, I115 2.44", "H113": "Si112 1.64", "O116": "O117 1.29", "O118": "O117 1.35"}, "bader_charges_e": {"Si112": 2.67, "H113": -0.25, "O116": -0.21, "O118": -0.29, "sum over the atoms from the gas": -0.37}, "moments_muB": {"cell": 0.0, "O116": 0.42, "O118": -0.24, "O117": 0.21, "Si112": -0.17}, "gap_eV": {"r²SCAN+rVV10": 1.56, "HSE06-D3(BJ)": 2.45}, "dipole_e_Å": 0.16}, {"state": "the path's end", "is": "a minimum", "energy_eV": -3.81, "lengths_Å": {"Si112–O116": 1.66, "H113–O118": 0.99, "Si112–H113": 3.2}, "stiff_vibrations_per_cm": [1511, 2295, 3401], "bonded_neighbours_Å": {"Si112": "H114 1.47, O105 1.61, O116 1.66, I115 2.45", "H113": "O118 0.99", "O116": "O117 1.46, Si112 1.66", "O118": "H113 0.99, O117 1.41"}, "bader_charges_e": {"Si112": 2.97, "H113": 0.63, "O116": -0.86, "O118": -0.59, "sum over the atoms from the gas": -1.47}, "gap_eV": {"r²SCAN+rVV10": 4.89, "HSE06-D3(BJ)": 6.24}, "dipole_e_Å": -0.17}]}, "structures": {"about": "Positions in Å of the reacting groups and the atoms that hold them, with the vacuum along +z. The slab is periodic in its plane, so two bonded atoms may be printed a cell apart. The minima and saddles are r²SCAN+rVV10's.", "the path's start": "O105 4.99 11.63 14.22; Si112 4.37 11.10 15.61; H113 3.42 9.98 15.40; H114 5.44 10.73 16.54; I115 3.06 12.88 16.70; O116 3.19 6.86 15.90; O117 2.11 7.54 15.95; O118 1.95 8.41 15.05", "the saddle": "O105 4.99 11.61 14.20; Si112 4.37 10.99 15.54; H113 3.27 9.81 15.25; H114 5.44 10.44 16.40; I115 3.07 12.62 16.79; O116 3.53 7.26 16.08; O117 2.48 7.99 16.17; O118 2.33 8.84 15.13", "the path's end": "O105 4.91 11.62 14.20; Si112 5.08 11.70 15.79; H113 2.59 9.98 14.73; H114 6.46 11.97 16.22; I115 3.56 13.41 16.66; O116 4.76 10.22 16.48; O117 3.34 9.86 16.45; O118 3.06 9.26 15.20"}, "run_times": ["search for the lowest product with the learned potential PET-MAD and D3(BJ), 2 runs (117 to 118 atoms): 306 to 386 s each on 16 vCPUs (Intel Xeon).", "first guesses at the step's saddles with the learned potential PET-MAD and D3(BJ), 2 runs (117 to 118 atoms): 345 to 493 s each on 16 vCPUs (AMD EPYC).", "relaxations with a learned potential, and not DFT, 3 runs (115 to 118 atoms): 37 to 43 s each on one shared H100.", "checks of the proposed structures with the learned potential PET-MAD and D3(BJ), 3 runs (117 to 118 atoms): 31 to 223 s each on 8 vCPUs (AMD EPYC, Intel Xeon).", "r²SCAN+rVV10 relaxation in our DFT code, with the learned potential PET-MAD choosing the steps, 16 runs (112 to 118 atoms): 25 to 556 s each on 16 vCPUs (AMD EPYC, Intel Xeon).", "r²SCAN+rVV10 single point in our DFT code, with a search for lower electronic states, 19 runs (112 to 118 atoms): 40 to 402 s each on 16 vCPUs (AMD EPYC, Intel Xeon, Intel Xeon 6975P-C).", "r²SCAN+rVV10 relaxation of a molecule in our DFT code, with the learned potential PET-MAD choosing the steps, 3 runs (3 to 5 atoms): 15 to 55 s each on 8 vCPUs (AMD EPYC).", "r²SCAN+rVV10 single point of a molecule in our DFT code, with a search for lower electronic states, 3 runs (3 to 5 atoms): 17 to 55 s each on 8 vCPUs (AMD EPYC).", "search for the step's paths with the learned potential PET-MAD and D3(BJ) (118 atoms): 9,619 s on 16 vCPUs (Intel Xeon).", "searches for saddles and their ends with a learned potential, and not DFT, 3 runs (118 atoms): 35 to 116 s each on one shared H100.", "turning groups about their bonds, with no energies: 3 s on 4 vCPUs (Intel Xeon).", "r²SCAN+rVV10 search for saddles and their ends in our DFT code, with the learned potential PET-MAD choosing the steps (118 atoms): 2,256 s on 16 vCPUs (AMD EPYC).", "rev-vdW-DF2 single point in our DFT code, with a search for lower electronic states, 2 runs (115 to 118 atoms): 45 to 136 s each on 16 vCPUs (AMD EPYC, Intel Xeon).", "RPBE single point in our DFT code, with a search for lower electronic states, 2 runs (115 to 118 atoms): 28 to 34 s each on 16 vCPUs (AMD EPYC).", "HSE06-D3(BJ) single point in our DFT code, with a search for lower electronic states (118 atoms): 321 s on 16 vCPUs (Intel Xeon).", "ωB97M-V single point in our DFT code, with a search for lower electronic states (118 atoms): 1,819 s on 16 vCPUs (Intel Xeon).", "rev-vdW-DF2 single point of a molecule in our DFT code, with a search for lower electronic states (3 atoms): 19 s on 8 vCPUs (AMD EPYC).", "RPBE single point of a molecule in our DFT code, with a search for lower electronic states (3 atoms): 10 s on 8 vCPUs (AMD EPYC).", "HSE06-D3(BJ) single point of a molecule in our DFT code, with a search for lower electronic states (3 atoms): 12 s on 8 vCPUs (AMD EPYC).", "ωB97M-V single point of a molecule in our DFT code, with a search for lower electronic states (3 atoms): 31 s on 8 vCPUs (AMD EPYC).", "HSE06-D3(BJ) single point in our DFT code, with a search for lower electronic states (115 atoms): 13 s on one H200.", "ωB97M-V single point in our DFT code, with a search for lower electronic states (115 atoms): 24 s on one H200.", "rev-vdW-DF2 single points on 3 structures in our DFT code, with a search for lower electronic states (118 atoms): 732 s on 16 vCPUs (Intel Xeon).", "RPBE single points on 3 structures in our DFT code, with a search for lower electronic states (118 atoms): 372 s on 16 vCPUs (Intel Xeon).", "HSE06-D3(BJ) single points on 3 structures in our DFT code, with a search for lower electronic states (118 atoms): 60 s on one H100.", "ωB97M-V single points on 3 structures in our DFT code, with a search for lower electronic states (118 atoms): 117 s on one H100.", "r²SCAN+rVV10 force constants by finite differences in our DFT code, 4 runs (115 to 118 atoms): 518 to 1,396 s each on 16 vCPUs (AMD EPYC, Intel Xeon).", "r²SCAN+rVV10 force constants by finite differences in our DFT code (3 atoms): 103 s on 8 vCPUs (AMD EPYC).", "single points of a molecule or a capped cluster in HSE06-D3(BJ), ωB97M-V, r²SCAN+rVV10, in a triple-zeta basis, in our DFT code, 2 runs (6 to 9 atoms): 14 to 19 s each on 8 vCPUs (Intel Xeon).", "CCSD(T) of a molecule or a capped cluster in a triple-zeta basis, with MP2 in a quadruple-zeta one, in our DFT code (6 atoms): 36 s on 8 vCPUs (Intel Xeon).", "CCSD(T) of a molecule or a capped cluster in a triple-zeta basis, with MP2 in a quadruple-zeta one, in our DFT code (9 atoms): 26 s on 16 vCPUs (AMD EPYC)."]}